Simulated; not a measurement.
{"formula": "Ti3Fe5", "space_group": "P4/mmm", "property": "Bader charges", "method": {"name": "r²SCAN, with Bader's analysis of the density", "program": "our DFT code", "known_error": "In our tests on over 100 crystals, our DFT code's and VASP's mean charges of an element differed by 0.01 e in the median, and by about 0.3 e at most, in perchlorates, where our DFT code's match a calculation with all the electrons."}, "notes": ["Sites are numbered by element in the order of the structure's list, and are given only where an element's atoms differ by 0.05 e or more.", "A Bader charge is not an oxidation state: in a salt it's usually smaller, and in an alloy it also counts how the atoms share the space.", "Our own script averages the atoms' charges, and gives any maximum of the density on a bond between two like atoms of a non-metal or metalloid to those atoms.", "Electrons between the atoms, as in an electride, count as an atom's unless the density has a maximum there.", "The remaining notes are on the crystal's structure and ground state.", "r²SCAN puts the magnetic metals Cr, Fe and Co too low in energy beside many of their compounds, so one that has been made can seem unstable, most of all where that element is among its competing phases.", "r²SCAN can give a metal moments that are too large, or that the real one lacks, and can choose the wrong order."], "values": {"mean_charges_e": {"Ti": 1.2, "Fe": -0.72}, "charges_of_unlike_sites_e": {"Fe1": -1.3, "Fe2": -0.56, "Fe3": -0.6}, "mean_basin_volumes_Å3": {"Ti": 10.2, "Fe": 15.0}}, "structure": {"cell": {"a": 2.991, "c": 11.766}, "sites": [["Ti", "1a", 0, 0, 0], ["Ti", "2h", 0.5, 0.5, 0.3751], ["Fe", "1b", 0, 0, 0.5], ["Fe", "2g", 0, 0, 0.2421], ["Fe", "2h", 0.5, 0.5, 0.1301]], "relaxed_in": "r²SCAN", "starting_structure": "a calculated one from the Alexandria database"}, "ground_state": {"method": "r²SCAN", "program": "our DFT code", "energy_above_hull_meV_per_atom": 76, "magnetic_order": "ferrimagnetic"}, "run_times": {"this_property": ["Our DFT code, r²SCAN single point with Bader charges (8 atoms, 1,152 k-points, spin-polarised): 56 s on 16 vCPUs (Intel Xeon)."]}}